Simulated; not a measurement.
{"formula": "Na3Hg2RhO6", "space_group": "C2/m", "property": "effective masses", "method": {"name": "r²SCAN without spin–orbit coupling or phonons, as the bare bands' conductivity masses, averaged over each edge's carriers at 300 K", "program": "The DFT code and BoltzTraP2 26.3.1", "known_error": "Our tests don't cover masses that fail their checks, or that are from a gap under 0.1 eV."}, "notes": ["Carrier masses, by BoltzTraP2 on the DFT code's bands in r²SCAN without spin–orbit coupling, whose gap is 0.06 eV. They are averaged over the carriers in all of a band edge's valleys at 300 K, with one relaxation time. The figures in these notes are only a guide, and aren't given as values.", "Values are capped at 50 mₑ. A heavier mass is only rough, and the interpolation's noise can make it far too light.", "The remaining notes are on the crystal's structure and ground state.", "The magnetic orders were compared without spin–orbit coupling, which is strong on Rh, and can change which is lowest.", "r²SCAN can choose the wrong magnetic order, or give one to a crystal that really has none."], "caution": "Some of these results are doubtful; see the notes after them.", "structure": {"cell": {"a": 5.926, "b": 9.923, "c": 5.675, "beta": 113.23}, "sites": [["Na", "2a", 0, 0, 0], ["Na", "4g", 0, 0.3319, 0], ["Hg", "4h", 0, 0.1694, 0.5], ["Rh", "2d", 0, 0.5, 0.5], ["O", "4i", 0.2874, 0, 0.6922], ["O", "8j", 0.2076, 0.3571, 0.727]], "relaxed_in": "r²SCAN", "starting_structure": "a calculated one from the Alexandria database"}, "values": {"electron_mass_mₑ": null, "hole_mass_mₑ": null}, "ground_state": {"method": "r²SCAN", "program": "dft", "energy_above_hull_meV_per_atom": 59, "magnetic_order": "antiferromagnetic"}, "notes_on_the_results": {"notes": ["Electrons: 0.19 mₑ along b, 0.85 along a and over 210 normal to the ab plane, with a harmonic mean of 0.46. Their density-of-states mass, with all bands and valleys, is 2.74 mₑ. At the edge's own wavevector, the next band of its spin lies 0.40 eV higher. Among the states within 0.1 eV of the edge, that vertical distance falls to about 0.24 eV.", "Holes: 0.41 mₑ along b, 0.58 along a and over 180 normal to the ab plane, with a harmonic mean of 0.71. Their density-of-states mass, with all bands and valleys, is 7.48 mₑ. At the edge's own wavevector, the next band of its spin lies 0.25 eV lower. Among the states within 0.1 eV of the edge, that vertical distance falls to about 0.04 eV.", "The magnetic cell is twice as large as the crystal's primitive cell. That folds the bands, so the next band can be the same one, brought from another wavevector.", "With a gap under 0.1 eV the masses are unsure, since a slight error in the levels could close it, or change a light mass greatly.", "The remaining notes are on the crystal's structure and ground state.", "Without a U, the gap in r²SCAN of a compound with moments on an open d shell can be several times too narrow."]}, "run_times": {"this_property": ["r²SCAN single point with band energies, 7 runs (24 atoms, 324 k-points, spin-polarised): from 18 s (bands at 55 k-points) to 2.4 min (bands at 320 k-points) on 16 vCPUs, summing to 9.5 min.", "BoltzTraP2, band interpolation and Boltzmann transport (24 atoms, 12 bands, 706 irreducible k-points): 28 s on 4 vCPUs (AMD EPYC).", "Together these used 2.6 vCPU-hours."]}}